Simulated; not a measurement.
{"formula": "Sr2Pt", "space_group": "C2/m", "property": "electric field gradients and quadrupole couplings", "method": {"name": "r²SCAN+rVV10", "program": "dft", "known_error": "These runs use's own PAW data, which differ from the ground state's."}, "notes": ["The gradients are for atoms at rest. Vzz is the tensor's principal value of largest size. A coupling is the size of eQVzz/h, for the isotope's tabulated quadrupole moment Q (Stone, IAEA, INDC(NDS)-0833, 2021). A site's number counts its element's sites in the structure's order.", "Spin–orbit coupling is left out, which can move the gradients at and beside Pt. In our tests it moved some heavy elements' by next to nothing, and Bi's in Bi₂Se₃ by over half.", "We haven't compared a gradient at Pt with measurement, so the known error doesn't cover it."], "caution": "Some of these results are doubtful; see the notes after them.", "values": {"sites": {"Sr1": {"Vzz_1e21_V_per_m2": 3.83, "asymmetry": 0.68, "isotope": "87Sr", "quadrupole_coupling_size_MHz": 28.2, "highest_NQR_line_MHz": 4.53}, "Sr2": {"Vzz_1e21_V_per_m2": -1.37, "asymmetry": 0.39, "isotope": "87Sr", "quadrupole_coupling_size_MHz": 10.1, "highest_NQR_line_MHz": 1.66}, "Pt": {"Vzz_1e21_V_per_m2": -16.0, "asymmetry": 0.45, "Vzz_axis": "towards a neighbouring Pt"}}}, "structure": {"cell": {"a": 14.14, "b": 4.138, "c": 9.198, "beta": 128.75}, "sites": [["Sr", "4i", 0.0727, 0, 0.3871], ["Sr", "4i", 0.3155, 0, 0.9108], ["Pt", "4i", 0.3889, 0, 0.3144]], "relaxed_in": "r²SCAN+rVV10", "starting_structure": "a calculated one from the Alexandria database"}, "ground_state": {"method": "r²SCAN+rVV10", "program": "dft", "energy_above_hull_meV_per_atom": 28, "magnetic_order": "none"}, "notes_on_the_results": {"notes": ["By Löwdin's projections in the DFT code, Pt's d orbitals hold 9.21 electrons, and dxy + dx²−y² − (dxz + dyz)/2 − dz² is +0.03, with z along the axis of Vzz. These counts move charge from anions to cations, so they compare only between sites with like neighbours, and to about 0.03 electron. A positive imbalance makes Vzz more positive, but uneven p orbitals, which aren't counted, often outweigh it.", "The gradient at Pt is what is left of large parts that cancel.", "At Sr1 and Sr2, a coarser mesh of k-points may change the gradient by up to a quarter, or by 0.04 × 10²¹ V/m² where it is small.", "The remaining notes are on the crystal's structure and ground state.", "Another structure of this formula, one from Alexandria in space group Fm-3m, lies 27 meV per atom below the crystal."]}, "run_times": {"this_property": ["r²SCAN+rVV10 single point with electric field gradients (6 atoms, 1,944 k-points): 1.8 min on 4 vCPUs (Intel Xeon).", "r²SCAN+rVV10 single point with electric field gradients on a coarser k-mesh as a check (6 atoms, 1,029 k-points): 77 s on 4 vCPUs (Intel Xeon).", "r²SCAN+rVV10 single point (6 atoms, 432 k-points): 17 s on 16 vCPUs (Intel Xeon).", "Together these used 17 vCPU-minutes."]}}